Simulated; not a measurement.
{"formula": "RuGa", "space_group": "Pm-3m", "property": "the formation energy and the cohesive energy", "method": {"name": "the RPA on formation and cohesion, starting from the crystal as relaxed in r²SCAN", "program": "VASP 6.6.1", "as_run": ["VASP calculated the energy by the RPA, with exact exchange, on r²SCAN's orbitals, for the structure that r²SCAN relaxed, and moved no atom."], "by_quantity": ["formation energy, cohesive energy: RPA"], "in_general": "Exact exchange plus correlation in the random-phase approximation (RPA), on r²SCAN's orbitals, for the relaxed crystal, its elements and most free atoms, without vibrations. It takes metals and magnets. In our tests it missed 41 measured formation enthalpies by 0.05 eV per atom on average, and r²SCAN by 0.07. Twelve light insulators' cohesive energies were 0.1 to 0.4 eV per atom below the measurements in Goldzak et al. (2022). VASP gives the exchange and correlation energies. In a second check, our DFT code repeats them for the crystal and most elements, but no free atom. Our own scripts combine and extrapolate runs with several cutoffs, k-meshes, boxes and frozen cores.", "caveats": ["The error is judged from the changes with the k-mesh and from tests against a second program. The cohesive energy's error also has an allowance for the free atoms, which is largest, and partly a guess, for an open d shell. Both errors leave out the RPA's own error.", "The RPA's orbitals, r²SCAN's and not PBEsol's, were chosen here partly because they matched measured energies and volumes slightly better, in tests that may have included this crystal."]}, "notes": ["VASP calculated the energy by the RPA, with exact exchange, on r²SCAN's orbitals, for the structure that r²SCAN relaxed, and moved no atom.", "The error is judged from the changes with the k-mesh and from tests against a second program. The cohesive energy's error also has an allowance for the free atoms, which is largest, and partly a guess, for an open d shell. Both errors leave out the RPA's own error. Between two forms of one formula the elements cancel, which usually leaves an error of 0.01 to 0.025 eV per atom. The calculations went as far as 216 k-points for RuGa."], "structure": {"cell": {"a": 2.998}, "sites": [["Ru", "1a", 0, 0, 0], ["Ga", "1b", 0.5, 0.5, 0.5]], "relaxed_in": "r²SCAN", "starting_structure": "a measured one from the Crystallography Open Database"}, "values": {"formation_energy_by_the_RPA_in_eV_per_atom": -0.33, "cohesive_energy_by_the_RPA_in_eV_per_atom": 4.98}, "notes_on_the_results": {"notes": ["Formation energy by the RPA: −0.33 ± 0.03 eV per atom, from hcp Ru (space group P6_3/mmc) and α-Ga (space group Cmce), whose energies were found beforehand. Solid Ru and Ga are as r²SCAN+rVV10 relaxed them.", "r²SCAN itself gives a formation energy of −0.325 eV per atom.", "Cohesive energy by the RPA: 4.98 ± 0.14 eV per atom, from free atoms, without zero-point motion. For comparison, it gives 6.6 ± 0.3 for hcp Ru and 2.72 for α-Ga, in eV per atom.", "r²SCAN itself gives a cohesive energy of 4.89 eV per atom."], "on_the_method": {"uncertainty_of_the_calculation": {"formation energy": "0.03 eV per atom", "cohesive energy": "0.14 eV per atom"}}}, "run_times": {"this_calculation": ["Choice of k-meshes: 1 s on 4 vCPUs (Intel Xeon).", "VASP, r²SCAN ground state (2 atoms, 24×24×24 k-mesh): 1.9 min on 16 vCPUs (Intel Xeon).", "VASP, RPA@r²SCAN total energy with its ground state (2 atoms, 4×4×4 k-mesh, 540 eV cutoff, all bands, 360 eV response cutoff): 5.6 min on 16 vCPUs (Intel Xeon).", "VASP, EXX@r²SCAN energy with its ground state, 2 runs (2 atoms, 4×4×4 k-mesh): 21 to 23 s each on 16 vCPUs.", "VASP, RPA@r²SCAN total energy at reduced cutoffs with its ground state, 3 runs (2 atoms, 400 eV cutoff, bands to 220 eV, 150 eV response cutoff): from 55 s (4×4×4 k-mesh) to 4.2 min (6×6×6 k-mesh) on 16 vCPUs, summing to 6.9 min.", "Together these used 4.0 vCPU-hours."]}}